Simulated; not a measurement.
{"formula": "Y3SeS2", "space_group": "P-3m1", "property": "electric field gradients and quadrupole couplings", "method": {"name": "r²SCAN", "program": "dft", "known_error": "In our tests on 74 crystals, 83 quadrupole couplings of various elements lay typically 10% from the measured ones, and within 25% four times in five, though small ones can be far off."}, "notes": ["The gradients are for atoms at rest. Vzz is the tensor's principal value of largest size. A coupling is the size of eQVzz/h, for the isotope's tabulated quadrupole moment Q (Stone, IAEA, INDC(NDS)-0833, 2021). A site's number counts its element's sites in the structure's order."], "caution": "Some of these results are doubtful; see the notes after them.", "structure": {"cell": {"a": 3.957, "c": 9.736}, "sites": [["Y", "1a", 0, 0, 0], ["Y", "2d", "1/3", "2/3", 0.318], ["Se", "1b", 0, 0, 0.5], ["S", "2d", "1/3", "2/3", 0.8385]], "relaxed_in": "r²SCAN", "starting_structure": "a calculated one from the Open Quantum Materials Database"}, "values": {"sites": {"Y1": {"Vzz_1e21_V_per_m2": 0.41, "asymmetry": 0.0}, "Y2": {"Vzz_1e21_V_per_m2": -0.01}, "Se": {"Vzz_1e21_V_per_m2": 2.07, "asymmetry": 0.0}, "S": {"Vzz_1e21_V_per_m2": -0.32, "asymmetry": 0.0, "Vzz_axis": "along c", "isotope": "33S", "quadrupole_coupling_size_MHz": 0.538, "highest_NQR_line_MHz": 0.269}}}, "ground_state": {"method": "r²SCAN", "program": "dft", "energy_above_hull_meV_per_atom": 13, "magnetic_order": "none"}, "notes_on_the_results": {"notes": ["By Löwdin's projections, S's p orbital along the axis of Vzz holds 1.58 electrons, and the two across it 1.57 each on average. These counts move charge from anions to cations, so they compare only between sites with like neighbours, and to about 0.03 electron. In our tests an imbalance of under 0.2 electron followed the gradient poorly.", "At Y1, Y2 and Se, a coarser mesh of k-points may change the gradient by up to a quarter, or by 0.04 × 10²¹ V/m² where it is small.", "At Y2 the asymmetry comes out as 0.00. Only Vzz is given as a value, and it shows only that the gradient is near zero, since in a metal so small a one may be mostly the k-mesh's noise."]}, "run_times": {"this_property": ["r²SCAN single point with electric field gradients (6 atoms, 3,087 k-points): 8 s on 16 vCPUs (AMD EPYC).", "r²SCAN single point with electric field gradients (6 atoms, 1,792 k-points): 16 s on 4 vCPUs (AMD EPYC).", "r²SCAN single point (6 atoms, 735 k-points): 11 s on 4 vCPUs (AMD EPYC).", "Together these used 3.9 vCPU-minutes."]}}